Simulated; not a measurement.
{"formula": "Pd4Sn3Ge", "space_group": "Pm", "property": "plasma frequency and Fermi velocity", "method": {"name": "r²SCAN", "program": "The DFT code and BoltzTraP2 26.3.1", "known_error": "In our tests on 28 metals, its plasma frequencies missed the measured ones by 13% in the median and were mostly too high, most of all in the magnets Fe and FeSn, at 1.7 and 2.6 times the measured."}, "notes": ["BoltzTraP2 interpolated the bands from 994 irreducible k-points. The sums over the Fermi surface are at 300 K, without spin–orbit coupling. The plasma frequency is Drude's, unscreened. All electrons are taken to have one mean free path λ, which isn't calculated. Correlations that make electrons heavier are left out."], "structure": {"cell": {"a": 6.073, "b": 3.812, "c": 6.45, "beta": 90.26}, "sites": [["Pd", "1a", 0, 0, 0], ["Pd", "1a", 0.4711, 0, 0.109], ["Pd", "1b", 0.0044, 0.5, 0.6013], ["Pd", "1b", 0.4915, 0.5, 0.473], ["Sn", "1a", 0.3056, 0, 0.707], ["Sn", "1a", 0.8031, 0, 0.3795], ["Sn", "1b", 0.69, 0.5, 0.8875], ["Ge", "1b", 0.186, 0.5, 0.211]], "relaxed_in": "r²SCAN", "starting_structure": "a calculated one from the Open Quantum Materials Database"}, "values": {"plasma_frequency_eV": 5.02, "rms_fermi_velocity_1e5_m_per_s": 8.41, "resistivity_times_mean_free_path_1e-16_ohm_m2": 17.1, "lowest_plasma_frequency_eV": 4.57, "highest_plasma_frequency_eV": 5.28, "resistivity_times_mean_free_path_along_best_axis_1e-16_ohm_m2": 15.0, "resistivity_times_mean_free_path_along_worst_axis_1e-16_ohm_m2": 21.3}, "ground_state": {"method": "r²SCAN", "program": "dft", "energy_above_hull_meV_per_atom": 13, "magnetic_order": "none"}, "notes_on_the_results": {"notes": ["The plasma frequency is 5.28 eV along b, 5.18 at 5° from the normal to the bc plane and 4.57 at 5° from c, with a root mean square of 5.02. On their own k-mesh, these sums have 0.25 states per eV and atom at the Fermi level.", "The resistivity times λ is 15.0 × 10⁻¹⁶ Ω m² at 4° from the normal to the bc plane, 16.1 along b and 21.3 at 4° from c, with a harmonic mean of 17.1."]}, "run_times": {"this_property": ["r²SCAN single point with band energies, 5 runs (8 atoms, 288 k-points): from 16 s (bands at 371 k-points) to 29 s (bands at 994 k-points) on 16 vCPUs (AMD EPYC), summing to 1.9 min.", "BoltzTraP2, band interpolation and Boltzmann transport, 3 runs (8 atoms, 6 bands): from 9 s (144 irreducible k-points) to 13 s (994 irreducible k-points) on 4 vCPUs (AMD EPYC), summing to 31 s.", "Together these used 32 vCPU-minutes."]}}